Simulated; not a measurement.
{"title": "HF adding across the Si–N back bond (to *NH) of (*N)₂(*NH)SiF, with H₂O as the proton's relay, on amorphous Si₃N₄ with 4.3 F and 4.3 NH per nm², at site 2", "sort": "addition across a back bond", "process": "chemical etching, by neutral molecules or atoms in a vacuum, with no ions, light or solvent", "equation": "(*N)₂(*NH)SiF + HF(g) + H₂O(g) → (*N)₂SiF₂···*NH₂ + H₂O(g)", "notation": "A star marks an atom that is bound to the rest of the solid, a dot a dangling bond, and (g) one molecule or atom in the gas.", "surface": "amorphous Si₃N₄ with 4.3 F and 4.3 NH per nm². The values are those of this slab's site 2 alone, and a glass's other sites can differ widely, even with the same formula.", "molecules": ["HF, hydrogen fluoride", "H₂O, water"], "series": [{"series": "A molecule breaks one of a surface atom's bonds (the etchant: HF; the surface: amorphous Si₃N₄ with 4.3 F and 4.3 NH per nm²; the site: 2; the bond: to *NH (a back bond); the atom's end groups: F; the atom's bonds to the solid: 3)", "what_changes": "the proton's relay", "here": "H₂O"}, {"series": "A molecule breaks one of a surface atom's bonds (the etchant: HF; the proton's relay: H₂O; the surface: amorphous Si₃N₄ with 4.3 F and 4.3 NH per nm²; the site: 2; the atom's end groups: F; the atom's bonds to the solid: 3; the kind of bond: one to the solid)", "what_changes": "the bond", "here": "to *NH (a back bond)"}, {"series": "A molecule breaks one of a surface atom's bonds (the etchant: HF; the proton's relay: H₂O; the atom's end groups: F; the atom's bonds to the solid: 3; the kind of bond: one to the solid)", "what_changes": "the surface and its site, and where an atom has unlike bonds the one that breaks", "here": "amorphous Si₃N₄ with 4.3 F and 4.3 NH per nm²; site 2; (*N)₂(*NH)SiF; bond to *NH (a back bond)"}, {"series": "A molecule breaks one of a surface atom's bonds (the etchant: HF; the proton's relay: H₂O; the surface: amorphous Si₃N₄ with 4.3 F and 4.3 NH per nm²; the site: 2; the atom's end groups at first: F; the kind of bond: one to the solid; the earlier steps' gas: HF)", "what_changes": "the number of earlier steps on that atom, and where an atom has unlike bonds the one that breaks", "here": "0, (*N)₂(*NH)SiF, bond to *NH (a back bond)"}], "method": {"slab": "The slab was cut from a glass that learned NEP potentials quenched from the melt, and that r²SCAN+rVV10 relaxed to zero stress. Its lower part is held, and the cut bonds there are capped with H. The learned PET-MAD-S 1.6 annealed both the glass and the slab's top, and r²SCAN+rVV10 then chose among several forms. For this record DFT relaxed all but the 39 held atoms of the slab's 95 (Si₃₁N₄₁H₁₈F₅), in a periodic cell of 10.73 by 10.87 Å at 87° (1.16 nm²) that is 25 Å high. The cell's sides and the held atoms' places were set beforehand, with our DFT code, another plane-wave PAW code.", "dft": "Plane-wave PAW DFT in VASP 6.6.1, with a cutoff of 500 eV, the Γ point alone, Gaussian smearing of 0.01 eV and a dipole correction. Each gas is one molecule in a box, at the same cutoff. The PAW datasets are VASP's F_GW_new, H_GW, N_GW_new, O_GW_new and Si, whose projectors are applied in real space on slabs. Structures were converged on r²SCAN+rVV10's own forces, to 0.03 eV/Å unless a doubt says otherwise, by our optimiser, in which a learned potential only chooses the next point. Each energy is then a single point from a fresh start, with its total moment held at a whole number. Where a closed shell on a slab had orbitals that polarise easily, or a narrow gap, a start with opposed moments was tried too, and a triplet if that won, if the gap was narrow or, in r²SCAN+rVV10, if one atom had filled and empty levels close together. A molecule with a small gap was tried at other total moments. Other methods began from r²SCAN+rVV10's moments, and on a slab kept an open shell's total. The lowest state is given, and that search can miss a lower one. The values in HSE06-D3(BJ), rev-vdW-DF2 and RPBE are such single points on r²SCAN+rVV10's structures, and not those methods' own minima or saddles. RPBE has no dispersion term, so can put a state that dispersion binds, as it does a large adsorbed molecule, far too high. Short launches in RPBE start each run, seed its spins, and print the charges of r²SCAN+rVV10's orbitals, which they then hold still. Their energies and forces, of which VASP can warn, aren't used. HSE06's exact exchange is on VASP's coarser grid (PRECFOCK = Fast), which by an estimate puts about 1% of such cases off by 0.02 to 0.05 eV, or over 10% of a small value.", "search": "Paths were searched with the potential PET-MAD (PET-MAD-S 1.6, learned from r²SCAN without spin), with D3(BJ) added. From 1 choice of reacting atoms it relaxed 284 poses with the bonds half made, tried to climb from 3 of them to saddles, and drove the bonds from 30 other starts, and found 25 paths, repeats included. 3 of the lowest paths were then tried in DFT. A path, or another reaction altogether, may exist. Beside those counts, a second search from 22 new starts, with another learned potential, offered DFT no further path. The lowest product was also sought by a second search, from new starts.", "zero_point_terms": "They are harmonic, from the vibrations of 12 atoms at and around the reacting bonds, with all the others held. DFT's are from central differences of 0.03 Å, which soften the turning of an X–H, so that a free H₂'s or HF's reads up to about 200i cm⁻¹. "}, "known_errors": ["Where 17 saddles from the same search were set against experiments, mostly for small molecules on silicon and metals, r²SCAN+rVV10's energy from the gas was off by 0.38 eV on average (70% of their mean size), and too low in 16. Against seven measured activation energies of eliminations from silanes, halodisilanes and germanes in the gas, r²SCAN+rVV10 with zero-point terms was off by 0.18 eV on average (8%), and missed our mark on the changes between like reactions (0.28 eV off, or about 100% of their mean size). On those molecules ωB97M-V (7%) and CCSD(T) (5%) met our marks. The highest step of one atom's removal didn't predict the measured activation energies of eight whole etches of Si and SiO₂, and missed our mark. Three of those, all by halogens or their atoms, had a stage for which no path to a stable product was found, and the other five were off by 0.8 eV on average (about 80%). These checks, and any counts of repeated searches, are from calculations in our DFT code, another code. The quickest 26 of 28 steps that were searched afresh in both codes had the same sort of outcome, though in one a search found only a part of the path. Their r²SCAN+rVV10 barriers and other energies differed by a mean 0.018 eV (under 2%), and by at most 0.05 eV but for two reaction energies (0.13 and 0.28 eV), whose searches probably found different products. The other 2 weren't compared.", "In a random 44 steps with a whole barrier, a harder search from another seed moved that by a mean 0.04 eV (3%), and lowered no highest saddle by over 0.05 eV, but in two it found only a barrier 0.3 or 0.5 eV (5 or 48%) higher. Of eight with a partial or stray path, it lowered one by 1.05 eV (75% of those barriers' mean). Of 11 with no barrier, it gave a saddle in one. ", "Energies are electronic ones, extrapolated to no smearing, with no zero-point, thermal or entropy terms and no spin–orbit coupling. They hold for this slab and coverage, and the slab's size wasn't varied for this case."], "doubts": ["This is one patch of 1.2 nm² of one glass, whose sites differ from each other and from other patches'. Its top has tetrahedra that share an edge, which may be unusually reactive.", "Some of these results are doubtful; see the notes after them."], "reacting_bonds": {"mechanism_searched": "The reacting Si atom gains F, and its N gains H. The proton goes by way of H₂O, which takes it and gives up one of its own. The learned potential found no product in which those two stay apart, so they may keep a dative bond (···).", "where_the_product's_search_began": "by a relay", "bonds_to_form": ["Si62–F96", "O98–H97", "N68–H99"], "bonds_to_break": ["F96–H97", "O98–H99"], "bonds_free_to_break_or_stay": ["Si62–N68"]}, "outcome": "No path for this step was found, so the barrier is unknown. The search ended thus: “It reacted in another way first.” The product is the lowest that a separate search with the potential found, relaxed by DFT.", "values": [{"quantity": "barrier", "definition": "No path was found.", "eV": null}, {"quantity": "adsorption energy", "definition": "The energy of the adsorbed complex less that of the reactants apart. It's negative where the gas binds, before it reacts. Only places near the reacting sites were searched.", "eV": {"r²SCAN+rVV10": -1.34, "HSE06-D3(BJ)": -1.27, "rev-vdW-DF2": -1.26, "RPBE": -0.7}, "agreement": "The slab's 3 methods with dispersion agree on the sign, and span 0.08 eV, or 6% of r²SCAN+rVV10's value. RPBE, without dispersion, has the same sign as r²SCAN+rVV10.", "zero_point_term_to_add_eV": {"r²SCAN+rVV10": 0.2}}, {"quantity": "reaction energy, with further reactions", "definition": "The energy of the products apart less that of the reactants apart. It's negative where the step releases energy. It isn't that of the equation as written, since other bonds have changed too (in the surface after the step, Si46–N55 and N48–Si62 parted).", "eV": {"r²SCAN+rVV10": -2.92, "HSE06-D3(BJ)": -2.69, "rev-vdW-DF2": -2.67, "RPBE": -2.61}, "agreement": "The slab's 3 methods with dispersion agree on the sign, and span 0.25 eV, or 9% of r²SCAN+rVV10's value. RPBE, without dispersion, has the same sign as r²SCAN+rVV10.", "zero_point_term_to_add_eV": {"r²SCAN+rVV10": 0.15}}], "states": {"about": "All of these are r²SCAN+rVV10's, unless a key names another method. An atom's number is its place in the cell, and a bonded neighbour is any atom within about 1.3 times the sum of the covalent radii, which at a saddle can be a mere contact. Energies count from the surface before the step, with any arriving gas far away. Stiff vibrations are the harmonic ones above 1300 cm⁻¹, of the atoms around the reacting bonds alone. A slab's gap and edges are those of the whole thin slab at its k-points, surface states and underside included, so they aren't the material's own. Where a molecule has no bound empty level, its LUMO is a state of its box. The dipole is the whole cell's, and is positive where its positive end is on top. Bader's charges are from VASP's smooth valence density, in basins that critic2 found, and in tests lay up to 0.23 e from those of our DFT code (about 6% of Si's, and 10% of H's). ", "in_order": [{"state": "the surface before the step", "is": "a minimum", "lengths_Å": {"Si62–N68": 1.69}, "stiff_vibrations_per_cm": [3591], "bonded_neighbours_Å": {"Si62": "F92 1.59, N68 1.69, N56 1.80, N48 1.84", "N68": "H87 1.01, Si62 1.69, Si46 1.71"}, "bader_charges_e": {"Si62": 3.11, "N68": -2.0}, "gap_eV": {"r²SCAN+rVV10": 4.04, "HSE06-D3(BJ)": 4.97}, "band_edges_from_the_vacuum_eV": {"r²SCAN+rVV10": {"highest_filled": -6.24, "lowest_empty": -2.2}, "HSE06-D3(BJ)": {"highest_filled": -6.93, "lowest_empty": -1.96}}, "dipole_e_Å": -0.63, "angles_deg": {"Si62–N68–Si46": 113}}, {"state": "the first arriving gas", "is": "a molecule of HF", "lengths_Å": {"F96–H97": 0.92}, "stiff_vibrations_per_cm": [4055], "bonded_neighbours_Å": {"F96": "H97 0.92", "H97": "F96 0.92"}, "bader_charges_e": {"F96": -0.77, "H97": 0.77}, "homo_lumo_gap_eV": {"r²SCAN+rVV10": 9.72, "HSE06-D3(BJ)": 10.73}}, {"state": "the second arriving gas", "is": "a molecule of H₂O", "lengths_Å": {"O98–H99": 0.96}, "stiff_vibrations_per_cm": [1629, 3778, 3882], "bonded_neighbours_Å": {"O98": "H99 0.96, H100 0.96", "H99": "O98 0.96"}, "bader_charges_e": {"O98": -1.25, "H99": 0.62}, "homo_lumo_gap_eV": {"r²SCAN+rVV10": 7.19, "HSE06-D3(BJ)": 7.95}}, {"state": "the adsorbed complex", "is": "a minimum off the path, the lowest that was found with the gas whole, which may lie at another site", "energy_eV": -1.34, "lengths_Å": {"O98–H97": 1.45, "F96–H97": 0.99, "O98–H99": 0.99, "F96–H87": 1.74, "H99–N72": 1.84}, "stiff_vibrations_per_cm": [1659, 2670, 3266, 3296, 3783], "bonded_neighbours_Å": {"N72": "H90 1.02, Si69 1.75, Si59 1.76", "H87": "N68 1.03", "F96": "H97 0.99", "H97": "F96 0.99", "O98": "H100 0.97, H99 0.99", "H99": "O98 0.99"}, "bader_charges_e": {"N72": -1.97, "H87": 0.57, "F96": -0.82, "H97": 0.76, "O98": -1.31, "H99": 0.67, "sum over the atoms from the gas": -0.03}, "gap_eV": {"r²SCAN+rVV10": 4.06, "HSE06-D3(BJ)": 4.99}, "dipole_e_Å": -0.89}, {"state": "the surface after the step", "is": "a minimum", "lengths_Å": {"Si62–F96": 1.59, "N68–H99": 1.02, "Si62–N68": 1.72}, "stiff_vibrations_per_cm": [3305, 3416], "bonded_neighbours_Å": {"Si62": "F92 1.59, F96 1.59, N56 1.70, N68 1.72", "N68": "H99 1.02, Si62 1.72, Si46 1.74", "F96": "Si62 1.59", "H99": "N68 1.02"}, "bader_charges_e": {"Si62": 3.2, "N68": -1.97, "F96": -0.85, "H99": 0.46}, "gap_eV": {"r²SCAN+rVV10": 4.45, "HSE06-D3(BJ)": 5.18}, "band_edges_from_the_vacuum_eV": {"r²SCAN+rVV10": {"highest_filled": -6.5, "lowest_empty": -2.05}, "HSE06-D3(BJ)": {"highest_filled": -7.19, "lowest_empty": -2.01}}, "dipole_e_Å": -0.71, "other_bonds_since_the_reactants": "Si46–N48 and N55–H87 formed, and Si46–N55, N48–Si62 and N68–H87 parted"}, {"state": "the leaving gas", "is": "a molecule of H₂O", "lengths_Å": {"O98–H97": 0.96}, "stiff_vibrations_per_cm": [1637, 3786, 3889], "bonded_neighbours_Å": {"H97": "O98 0.96", "O98": "H100 0.96, H97 0.96"}, "bader_charges_e": {"H97": 0.62, "O98": -1.24}, "homo_lumo_gap_eV": {"r²SCAN+rVV10": 7.19, "HSE06-D3(BJ)": 7.96}}]}, "structures": {"about": "Positions in Å of the reacting groups and the atoms that hold them, with the vacuum along +z. The minima and saddles are r²SCAN+rVV10's. The slab is periodic in its plane, so two bonded atoms may be printed a cell apart.", "the surface before the step": "Si46 7.83 -0.53 11.52; N48 7.79 2.45 11.42; N56 4.75 1.27 12.22; Si62 6.46 1.75 12.49; N68 7.38 0.38 12.89; H87 7.42 -0.08 13.78; F92 6.31 2.78 13.69", "the surface after the step": "Si46 7.74 0.42 11.25; N48 8.13 2.14 11.14; N56 4.56 1.11 12.36; Si62 5.87 1.09 13.45; N68 7.29 0.28 12.92; H87 8.02 -1.53 13.40; F92 6.18 2.58 13.89; F96 5.40 0.36 14.78; H99 8.06 0.56 13.54"}, "notes_on_the_results": {"doubts": ["By the surface after the step, Si46–N55, N48–Si62 and N68–H87 parted too. The equation doesn't show that, and the energies include it."]}, "run_times": ["search for the lowest product with the learned potential PET-MAD and D3(BJ), 3 runs (97 to 100 atoms): 354 to 442 s each on 16 vCPUs (AMD EPYC, Intel Xeon).", "search for the step's paths with the learned potential PET-MAD and D3(BJ), 2 runs (100 atoms): 2,019 to 4,568 s each on 16 vCPUs (AMD EPYC).", "starts for a second search with the learned potential PET-MAD and D3(BJ), 2 runs (100 atoms): 203 to 259 s each on 8 vCPUs (AMD EPYC, Intel Xeon).", "searches for saddles and their ends with a learned potential, and not DFT, 2 runs (100 atoms): 117 to 118 s each on one shared H100.", "r²SCAN+rVV10 relaxation in VASP, with the learned potential PET-MAD choosing the steps, 8 runs (95 to 100 atoms): 179 to 333 s each on 32 vCPUs (AMD EPYC, Intel Xeon).", "r²SCAN+rVV10 single point in VASP, after a rough start in RPBE, 8 runs (95 to 100 atoms): 126 to 238 s each on 32 vCPUs (AMD EPYC, Intel Xeon).", "r²SCAN+rVV10 relaxation of a molecule in VASP, with the learned potential PET-MAD choosing the steps, 3 runs (2 to 3 atoms): 79 to 112 s each on 8 vCPUs (AMD EPYC, Intel Xeon).", "r²SCAN+rVV10 single point of a molecule in VASP, after a rough start in RPBE, 3 runs (2 to 3 atoms): 91 to 109 s each on 8 vCPUs (AMD EPYC, Intel Xeon).", "r²SCAN+rVV10 search for saddles and their ends in VASP, with the learned potential PET-MAD choosing the steps, 2 runs (100 atoms): 24,384 to 30,008 s each on 32 vCPUs (Intel Xeon).", "first guesses at the step's saddles with the learned potential PET-MAD and D3(BJ) (97 atoms): 352 s on 16 vCPUs (AMD EPYC).", "relaxations with a learned potential, and not DFT (97 atoms): 66 s on one shared H100.", "rev-vdW-DF2 single point of a molecule in VASP, after a rough start in RPBE, 3 runs (2 to 3 atoms): 34 to 38 s each on 8 vCPUs (AMD EPYC, Intel Xeon).", "RPBE single point of a molecule in VASP, after a rough start in RPBE, 3 runs (2 to 3 atoms): 17 to 20 s each on 8 vCPUs (AMD EPYC, Intel Xeon).", "HSE06-D3(BJ) single point of a molecule in VASP, after a rough start in RPBE, 3 runs (2 to 3 atoms): 25 to 30 s each on 8 vCPUs (AMD EPYC, Intel Xeon).", "rev-vdW-DF2 single point in VASP, after a rough start in RPBE, 4 runs (95 to 100 atoms): 108 to 154 s each on 16 vCPUs (AMD EPYC, Intel Xeon).", "RPBE single point in VASP, after a rough start in RPBE, 4 runs (95 to 100 atoms): 98 to 275 s each on 16 vCPUs (AMD EPYC, Intel Xeon).", "HSE06-D3(BJ) single point in VASP, after a rough start in RPBE, 4 runs (95 to 100 atoms): 158 to 438 s each on 32 vCPUs (AMD EPYC, Intel Xeon).", "r²SCAN+rVV10 force constants by finite differences in VASP, 4 runs (95 to 100 atoms): 1,469 to 3,355 s each on 32 vCPUs (AMD EPYC, Intel Xeon).", "r²SCAN+rVV10 force constants by finite differences in VASP, 3 runs (2 to 3 atoms): 263 to 425 s each on 8 vCPUs (AMD EPYC, Intel Xeon)."]}